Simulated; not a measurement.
{"material": "amorphous SiO₂/largely crystalline HfO₂ with an oxide layer of 75% Ac and 25% Sr", "family": "dipole layers between amorphous silica and largely crystalline hafnia", "design": {"dopant": "Ac", "codopant": "Sr", "share": 25}, "added_cations_1e14_per_cm2": {"Ac": 5.44, "Sr": 1.81}, "method": "Learned potentials made this structure. NEP89 quenched the two films, and PET-MAD relaxed them, and then, with every mass set to 25 u, melted the middle of the stack at 5000 K, held it at 3200 K for 4.5 ps, cooled it to 1400 K in 9 ps and then to 100 K, and relaxed it. r²SCAN at 500 eV (PAW, Γ point, dipole correction) then relaxed it for up to 12 steps, towards 0.12 eV/Å. Atoms tagged 0 stayed where the potentials put them, and those tagged 2 moved as one body. The undoped stacks' and crystalline oxides' values were calculated beforehand in the DFT code, with the same PAW files. A threshold shift is the vacuum step of a blank, which is the same stack with a layer of HfO₂, less this stack's.", "check_against_measurements": "This method missed its check: for six elements, differences between mean shifts were 0.32 V off, where 0.25 was allowed and predicting no change gives 0.44. That supports a large change's direction, and not its size. The other quantities are unchecked. No measured shift was compared for Ac. Measured with Sr alone, in other stacks: the most negative of five caps of unknown dose (Kirsch et al., Applied Physics Letters, 2008), whose shifts were 0.25 to 0.6 V in size (Sivasubramani et al., VLSI Symposium 2007).", "limits": "There is no silicon channel, gate metal or fixed charge, and the layer was put at the interface by hand. The potentials have no explicit long-range electrostatics. PET-MAD's energies favour large dipoles more than r²SCAN's do, so it probably exaggerates differences between layers. The slab's free faces can set its gap. The melt's height is fixed by an assumed volume for each oxide, which the added thickness mostly repeats.", "note": "This is one small glass. Its step scatters from glass to glass by 0.6 to 1.2 V, depending on the layer, so only the mean of many is a prediction. A state's shares are as the DFT code divides it among the atoms, and another division would give other shares.", "zero_of_the_shifts": "The blank only adds HfO₂ to HfO₂, which should shift nothing, yet its vacuum step lies 0.26 ± 0.05 V from that of the stack with no layer, for an unknown cause. So the zero of these shifts is unsure by about that much, and those from the blank were mostly more negative than the measured ones.", "threshold_shift_of_all_cells_V": {"mean": -0.721, "standard_error": 0.079, "cells": 128, "mean_from_the_stack_with_no_layer": -0.456}, "r2SCAN": {"vacuum_step_hafnia_less_silica_eV": -0.998, "slab_gap_eV": 3.813, "highest_filled_state_shares": {"Si": 0.0, "O": 0.85, "Hf": 0.02, "Ac": 0.12, "Sr": 0.01}, "lowest_empty_state_shares": {"Si": 0.0, "O": 0.52, "Hf": 0.37, "Ac": 0.06, "Sr": 0.05}, "threshold_shift_V": -0.618, "largest_force_left_eV_per_angstrom": 0.101, "dopants": {"Ac": {"effective_coordination_number": 5.27, "oxygen_bond_angstrom": 2.508, "share_of_its_oxygens_on_Si": 0.52, "share_of_its_oxygens_on_Hf": 0.52}, "Sr": {"effective_coordination_number": 5.8, "oxygen_bond_angstrom": 2.531, "share_of_its_oxygens_on_Si": 0.46, "share_of_its_oxygens_on_Hf": 0.46}}, "Si_O_Si_bridges": 42, "oxygens_on_one_Si": 12, "O_O_bonds": 0}, "structure_from_the_learned_potentials": {"cell_angstrom": [10.5, 10.5, 30.0], "elements": "Si O Si O O O O O O Si O O O O Si Si O Si O Si O O O O Si O Si Si O O Si O O Si Si Si O O O Si O Si O O O Si Si Si Si O O O O O O O O O O O Si Si O O Si O O Si O O O O Hf O O O O O O O O O O O Hf Hf Hf O Hf O O O O O Hf Hf O O Hf O Hf O O O Hf O O O O Hf Hf O O Hf O O O O Hf Hf O O Hf Hf O O Hf O O Hf O O O Hf Hf O O O Hf O Hf O Hf O O Ac Ac O Ac Ac O O O Sr Ac O Sr O O Ac O O O", "tags": "1110101011001010111000011000011000001001101011011110011011100010000111001111212221121112122211122121222212112221222121112112111221111221122122221111111111111111111", "positions_angstrom": [[6.29, 9.851, 10.874], [0.256, 1.604, 13.108], [2.939, 9.256, 12.116], [9.895, 1.526, 6.388], [7.289, 3.044, 10.226], [2.95, 8.216, 5.666], [4.073, 10.302, 12.453], [3.954, 6.67, 9.091], [7.701, 5.472, 12.65], [0.2, 0.388, 12.05], [7.539, 0.433, 5.62], [5.524, 9.154, 5.591], [0.936, 6.59, 12.221], [8.316, 4.594, 8.032], [8.227, 8.894, 12.619], [4.426, 3.384, 8.914], [8.274, 5.236, 18.099], [7.232, 4.327, 9.193], [1.734, 2.748, 10.779], [0.412, 2.685, 6.931], [1.203, 8.597, 7.577], [1.874, 0.763, 8.555], [1.94, 2.366, 6.515], [7.128, 5.65, 10.188], [8.236, 6.147, 11.282], [10.326, 4.081, 6.366], [7.068, 9.426, 6.061], [8.041, 10.284, 8.661], [0.317, 2.795, 8.56], [5.53, 8.582, 10.215], [4.166, 7.688, 14.44], [9.375, 7.399, 7.612], [2.1, 6.208, 7.16], [9.219, 7.242, 5.994], [4.06, 9.236, 6.321], [2.875, 1.327, 7.366], [8.52, 8.202, 13.998], [3.12, 4.274, 8.586], [8.546, 5.795, 5.669], [7.678, 4.836, 14.191], [6.755, 9.646, 12.435], [1.636, 7.568, 6.388], [8.234, 7.736, 11.454], [5.764, 4.244, 8.561], [6.048, 4.579, 14.249], [6.03, 2.288, 11.005], [8.265, 1.59, 6.497], [4.155, 8.284, 9.382], [0.47, 6.623, 10.703], [4.67, 3.137, 10.514], [7.757, 9.985, 10.181], [0.289, 7.352, 5.461], [3.415, 0.221, 6.322], [9.651, 5.598, 10.748], [3.048, 8.676, 10.546], [9.588, 9.929, 8.325], [1.78, 8.175, 16.632], [5.684, 0.793, 10.485], [9.379, 10.026, 12.468], [7.849, 1.303, 8.075], [10.303, 8.498, 8.375], [2.657, 5.803, 8.635], [1.544, 5.857, 9.778], [7.112, 9.356, 7.693], [8.732, 4.411, 6.488], [4.313, 8.902, 7.872], [8.168, 8.371, 5.46], [1.072, 1.819, 9.639], [0.094, 0.81, 10.495], [0.058, 7.986, 9.907], [4.19, 2.051, 8.011], [7.878, 3.098, 5.995], [4.235, 4.138, 15.35], [8.907, 3.77, 14.23], [0.311, 5.521, 17.93], [5.674, 3.126, 16.292], [0.751, 4.208, 24.539], [4.637, 8.949, 15.355], [4.252, 4.208, 24.539], [0.752, 9.457, 24.54], [9.504, 1.799, 22.53], [4.286, 0.331, 20.759], [9.506, 3.191, 19.784], [7.752, 9.456, 24.539], [0.503, 9.573, 17.728], [1.912, 6.209, 16.779], [9.645, 4.724, 16.384], [4.253, 9.456, 24.54], [2.152, 7.128, 20.409], [6.003, 9.774, 22.72], [6.001, 1.801, 22.53], [9.503, 9.773, 22.719], [3.973, 5.868, 20.788], [6.031, 8.313, 18.183], [2.019, 2.211, 16.988], [2.502, 8.306, 24.11], [4.249, 7.016, 24.477], [0.537, 3.198, 16.113], [9.503, 3.057, 24.112], [8.534, 3.033, 16.759], [4.253, 5.642, 23.009], [7.754, 4.207, 24.54], [7.755, 7.015, 24.48], [4.254, 1.767, 24.487], [9.57, 5.099, 19.692], [2.502, 4.526, 22.721], [6.716, 2.075, 18.867], [4.313, 2.903, 20.306], [9.503, 4.521, 22.717], [6.003, 3.056, 24.113], [9.503, 8.306, 24.111], [9.585, 8.811, 16.645], [0.752, 7.015, 24.484], [4.254, 0.394, 23.014], [2.497, 7.052, 22.526], [2.921, 6.468, 18.646], [0.753, 1.766, 24.485], [2.094, 3.105, 19.021], [6.904, 3.618, 17.723], [2.612, 1.527, 20.211], [2.504, 1.804, 22.532], [0.617, 5.773, 15.283], [9.462, 1.313, 20.278], [2.502, 3.058, 24.114], [8.017, 5.672, 20.806], [0.829, 0.802, 20.865], [3.664, 4.526, 19.173], [6.004, 4.524, 22.722], [6.003, 7.05, 22.528], [5.851, 1.541, 20.506], [5.513, 4.905, 18.607], [7.22, 0.132, 15.33], [3.092, 4.388, 17.039], [7.754, 0.392, 23.012], [0.752, 5.643, 23.01], [7.661, 0.594, 20.901], [9.718, 0.313, 18.642], [7.753, 1.765, 24.482], [0.754, 0.394, 23.013], [5.357, 7.168, 13.505], [7.755, 5.641, 23.01], [9.506, 7.049, 22.528], [6.002, 8.307, 24.11], [2.504, 9.778, 22.723], [1.473, 8.66, 19.42], [6.215, 6.881, 19.953], [7.327, 8.309, 16.115], [2.656, 0.676, 18.389], [5.256, 0.809, 14.277], [1.071, 3.901, 12.779], [0.941, 0.554, 16.402], [0.751, 5.82, 20.747], [6.132, 2.4, 12.574], [3.822, 9.102, 17.719], [5.04, 5.32, 12.151], [8.055, 5.793, 15.453], [0.492, 8.002, 14.269], [3.648, 6.398, 15.385], [2.959, 8.117, 13.359], [9.302, 1.348, 15.293], [3.383, 4.237, 13.477], [3.347, 2.238, 15.481], [1.411, 9.811, 12.301]]}, "structure_after_r2SCAN": {"cell_angstrom": [10.5, 10.5, 30.0], "elements": "Si O Si O O O O O O Si O O O O Si Si O Si O Si O O O O Si O Si Si O O Si O O Si Si Si O O O Si O Si O O O Si Si Si Si O O O O O O O O O O O Si Si O O Si O O Si O O O O Hf O O O O O O O O O O O Hf Hf Hf O Hf O O O O O Hf Hf O O Hf O Hf O O O Hf O O O O Hf Hf O O Hf O O O O Hf Hf O O Hf Hf O O Hf O O Hf O O O Hf Hf O O O Hf O Hf O Hf O O Ac Ac O Ac Ac O O O Sr Ac O Sr O O Ac O O O", "tags": "1110101011001010111000011000011000001001101011011110011011100010000111001111212221121112122211122121222212112221222121112112111221111221122122221111111111111111111", "positions_angstrom": [[6.22, 9.888, 10.89], [0.265, 1.576, 13.047], [2.991, 9.22, 12.027], [9.895, 1.526, 6.388], [7.307, 3.079, 10.231], [2.95, 8.216, 5.666], [4.236, 10.171, 12.25], [3.954, 6.67, 9.091], [7.694, 5.508, 12.526], [0.243, 0.37, 11.994], [7.539, 0.433, 5.62], [5.524, 9.154, 5.591], [0.848, 6.597, 12.193], [8.316, 4.594, 8.032], [8.256, 8.868, 12.518], [4.426, 3.384, 8.914], [8.259, 5.136, 17.927], [7.228, 4.336, 9.184], [1.764, 2.711, 10.766], [0.412, 2.685, 6.931], [1.203, 8.597, 7.577], [1.874, 0.763, 8.555], [1.94, 2.366, 6.515], [7.104, 5.701, 10.099], [8.237, 6.18, 11.168], [10.326, 4.081, 6.366], [7.068, 9.426, 6.061], [8.041, 10.284, 8.661], [0.317, 2.795, 8.56], [5.52, 8.588, 10.2], [4.2, 7.665, 14.364], [9.375, 7.399, 7.612], [2.1, 6.208, 7.16], [9.219, 7.242, 5.994], [4.06, 9.236, 6.321], [2.875, 1.327, 7.366], [8.556, 8.105, 13.855], [3.12, 4.274, 8.586], [8.546, 5.795, 5.669], [7.687, 4.838, 14.036], [6.8, 9.647, 12.407], [1.636, 7.568, 6.388], [8.241, 7.765, 11.308], [5.764, 4.244, 8.561], [6.072, 4.585, 14.138], [6.045, 2.293, 10.988], [8.265, 1.59, 6.497], [4.161, 8.278, 9.364], [0.448, 6.613, 10.665], [4.688, 3.151, 10.51], [7.706, 10.014, 10.171], [0.289, 7.352, 5.461], [3.415, 0.221, 6.322], [9.632, 5.599, 10.625], [3.001, 8.637, 10.467], [9.588, 9.929, 8.325], [1.829, 8.085, 16.463], [5.681, 0.832, 10.397], [9.45, 9.972, 12.426], [7.849, 1.303, 8.075], [10.303, 8.498, 8.375], [2.657, 5.803, 8.635], [1.558, 5.857, 9.78], [7.112, 9.356, 7.693], [8.732, 4.411, 6.488], [4.313, 8.902, 7.872], [8.168, 8.371, 5.46], [1.082, 1.817, 9.636], [0.09, 0.784, 10.446], [0.074, 7.997, 9.893], [4.19, 2.051, 8.011], [7.878, 3.098, 5.995], [4.275, 4.1, 15.184], [8.931, 3.787, 14.052], [0.322, 5.427, 17.736], [5.689, 2.955, 16.073], [0.774, 4.032, 24.29], [4.597, 8.936, 15.288], [4.276, 4.033, 24.29], [0.775, 9.282, 24.291], [9.527, 1.623, 22.281], [4.292, 0.154, 20.506], [9.568, 3.064, 19.577], [7.776, 9.281, 24.29], [0.581, 9.501, 17.505], [1.939, 6.121, 16.591], [9.653, 4.66, 16.187], [4.277, 9.281, 24.29], [2.169, 6.986, 20.187], [6.026, 9.598, 22.471], [6.024, 1.625, 22.281], [9.527, 9.598, 22.47], [3.989, 5.681, 20.57], [6.055, 8.282, 18.077], [2.018, 2.124, 16.73], [2.525, 8.131, 23.861], [4.272, 6.841, 24.228], [0.569, 3.127, 15.845], [9.527, 2.882, 23.863], [8.576, 2.969, 16.567], [4.276, 5.466, 22.76], [7.778, 4.032, 24.291], [7.778, 6.84, 24.231], [4.277, 1.591, 24.238], [9.591, 4.964, 19.478], [2.526, 4.35, 22.472], [6.807, 1.982, 18.69], [4.343, 2.726, 20.04], [9.527, 4.346, 22.468], [6.026, 2.881, 23.864], [9.527, 8.13, 23.862], [9.662, 8.75, 16.438], [0.776, 6.84, 24.235], [4.278, 0.219, 22.765], [2.52, 6.877, 22.277], [2.96, 6.352, 18.445], [0.777, 1.591, 24.236], [2.092, 2.963, 18.801], [6.918, 3.486, 17.493], [2.62, 1.378, 19.959], [2.528, 1.629, 22.283], [0.651, 5.7, 15.094], [9.476, 1.183, 20.032], [2.526, 2.883, 23.865], [8.046, 5.487, 20.618], [0.841, 0.652, 20.63], [3.658, 4.376, 18.948], [6.027, 4.349, 22.473], [6.027, 6.874, 22.279], [5.872, 1.357, 20.257], [5.481, 4.743, 18.316], [7.249, 0.042, 15.242], [3.078, 4.29, 16.849], [7.777, 0.216, 22.763], [0.776, 5.468, 22.761], [7.69, 0.427, 20.668], [9.781, 0.261, 18.376], [7.776, 1.59, 24.233], [0.778, 0.218, 22.764], [5.458, 7.192, 13.497], [7.778, 5.465, 22.761], [9.529, 6.874, 22.279], [6.026, 8.131, 23.861], [2.527, 9.602, 22.474], [1.488, 8.526, 19.227], [6.237, 6.682, 19.692], [7.323, 8.245, 15.959], [2.638, 0.534, 18.145], [5.264, 0.757, 14.244], [1.016, 3.916, 12.854], [1.006, 0.448, 16.132], [0.782, 5.662, 20.522], [6.173, 2.348, 12.55], [3.858, 8.964, 17.621], [5.036, 5.417, 12.032], [8.084, 5.76, 15.318], [0.493, 8.022, 14.185], [3.706, 6.364, 15.304], [3.014, 8.05, 13.236], [9.327, 1.22, 15.134], [3.411, 4.306, 13.377], [3.338, 2.213, 15.25], [1.505, 9.852, 12.267]]}, "run_times": ["melt and quench of 2 cells with the learned potential PET-MAD, 64 runs (163 atoms): 2,123 to 6,211 s each on 4 vCPUs (AMD EPYC, Intel Xeon).", "r²SCAN relaxation, 128 runs (163 atoms): 343 to 2,501 s each on 16 vCPUs (AMD EPYC, Intel Xeon).", "HSE06 single point, 4 runs (163 atoms): 776 to 2,224 s each on 16 vCPUs (AMD EPYC, Intel Xeon)."]}